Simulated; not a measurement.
{"formula": "Mn2TiTe4", "space_group": "C2/m", "property": "plasma frequency and Fermi velocity", "method": {"name": "r²SCAN", "program": "The DFT code and BoltzTraP2 26.3.1", "known_error": "In our tests on 28 metals, its plasma frequencies missed the measured ones by 13% in the median and were mostly too high, most of all in the magnets Fe and FeSn, at 1.7 and 2.6 times the measured."}, "notes": ["BoltzTraP2 interpolated the bands from 7448 irreducible k-points. The sums over the Fermi surface are at 300 K, without spin–orbit coupling. The plasma frequency is Drude's, unscreened. All electrons are taken to have one mean free path λ, which isn't calculated. Correlations that make electrons heavier are left out.", "These are the figures of the magnetic order that is given, and can change much with that order.", "The remaining notes are on the crystal's structure and ground state.", "r²SCAN can give a metal moments that are too large, or that the real one lacks, and can choose the wrong order."], "structure": {"cell": {"a": 14.407, "b": 4.012, "c": 7.149, "beta": 118.03}, "sites": [["Mn", "4i", 0.2626, 0, 0.2896], ["Ti", "2a", 0, 0, 0], ["Te", "4i", 0.1123, 0, 0.4414], ["Te", "4i", 0.3671, 0, 0.0268]], "relaxed_in": "r²SCAN", "starting_structure": "a calculated one from the Alexandria database"}, "values": {"plasma_frequency_eV": 2.16, "rms_fermi_velocity_1e5_m_per_s": 3.68, "resistivity_times_mean_free_path_1e-16_ohm_m2": 42.0, "lowest_plasma_frequency_eV": 1.97, "highest_plasma_frequency_eV": 2.42, "resistivity_times_mean_free_path_along_best_axis_1e-16_ohm_m2": 33.7, "resistivity_times_mean_free_path_along_worst_axis_1e-16_ohm_m2": 53.1, "spin_polarisation_of_current_percent": 100}, "ground_state": {"method": "r²SCAN", "program": "dft", "energy_above_hull_meV_per_atom": 68, "magnetic_order": "ferromagnetic"}, "notes_on_the_results": {"notes": ["The plasma frequency is 2.42 eV at 17° from the normal to the ab plane, 2.06 along b and 1.97 at 17° from a, with a root mean square of 2.16.", "The resistivity times λ is 33.7 × 10⁻¹⁶ Ω m² at 17° from the normal to the ab plane, 43.8 along b and 53.1 at 17° from a, with a harmonic mean of 42.0.", "The mean plasma frequency is 2.15 eV for the majority spin and 0.07 eV for the minority spin, which add in squares. In these sums the two spins have 0.34 and 0.00 states per eV and atom. With one relaxation time, the current's spin polarisation is 100%, in favour of the majority spin."]}, "run_times": {"this_property": ["r²SCAN single point with band energies, 22 runs (7 atoms, 576 k-points, spin-polarised): from 23 s (bands at 121 k-points) to 63 s (bands at 745 k-points) on 16 vCPUs (AMD EPYC), summing to 14 min.", "BoltzTraP2, band interpolation and Boltzmann transport, 4 runs (7 atoms, 9 bands): from 5 s (121 irreducible k-points) to 40 s (2,378 irreducible k-points) on 4 vCPUs (AMD EPYC), summing to 59 s.", "BoltzTraP2, band interpolation and Boltzmann transport (7 atoms, 9 bands, 7,448 irreducible k-points): 2.4 min on 32 vCPUs (AMD EPYC).", "Together these used 5.2 vCPU-hours."]}}